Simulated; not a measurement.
{"formula": "ScNbN2", "space_group": "P6_3/mmc", "property": "band gap", "method": {"name": "HSE06, without phonons or spin–orbit coupling, but for the values that name the coupling", "program": "dft", "known_error": "In our tests on 27 semiconductors to which it gave under 1 eV, HSE06 missed the measured gap by 0.2 eV on average."}, "notes": ["The change that spin–orbit coupling makes to the gap is from HSE06 made self-consistent with it.", "In our tests on 16 gaps under 4 eV, HSE06 with the coupling was 0.2 eV narrower than measured on average, and it can be 1 eV narrower in an ionic crystal."], "structure": {"cell": {"a": 3.068, "c": 10.591}, "sites": [["Sc", "2a", 0, 0, 0], ["Nb", "2c", "1/3", "2/3", 0.25], ["N", "4f", "1/3", "2/3", 0.6234]], "relaxed_in": "r²SCAN", "starting_structure": "a calculated one, made by putting other elements into a structure from the Materials Project or the Crystallography Open Database and relaxing it with the learned potential PET-OMat"}, "values": {"band_gap_eV": 0.43, "gap_type": "direct", "valence_top_at": "Γ", "conduction_bottom_at": "Γ", "least_direct_gap_eV": 0.43, "band_gap_with_spin_orbit_eV": 0.37, "least_direct_gap_with_spin_orbit_eV": 0.37}, "ground_state": {"method": "r²SCAN", "program": "dft", "energy_above_hull_meV_per_atom": 0, "band_gap_eV": 0.06, "magnetic_order": "none"}, "run_times": {"this_property": ["HSE06 single point with band energies, 2 runs (8 atoms, 243 k-points, bands at 3 k-points): 40 to 66 s each on 16 vCPUs (AMD EPYC).", "HSE06 single point (8 atoms, 243 k-points): 10 s on 16 vCPUs (AMD EPYC).", "r²SCAN+SOC single point with band energies (8 atoms, 484 k-points, with a search for the band edges over many further k-points): 7 s on 16 vCPUs (AMD EPYC).", "HSE06+SOC single point (8 atoms, 243 k-points): 42 s on 16 vCPUs (AMD EPYC).", "HSE06+SOC single point with band energies (8 atoms, 243 k-points, bands at 3 k-points): 2.0 min on 16 vCPUs (AMD EPYC).", "Together these used 77 vCPU-minutes."]}}